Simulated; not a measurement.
{"formula": "Mg4Ag3Ga2", "space_group": "C2/m", "property": "optical response and colour of a metal", "method": {"name": "r²SCAN", "program": "dft", "known_error": "In our tests on 21 metals, its reflectance near 633 nm missed the measured one by 4 percentage points in the median, but by 19 to 28 in copper, TiN and AuAl₂, and in an earlier test by 38 in VN."}, "notes": ["The spectrum is that of independent particles, without local fields or spin–orbit coupling. The free electrons' damping isn't calculated, but taken as 0.1 eV. The transitions between bands are smeared by 0.1 eV, and their lifetimes, which would smooth peaks and dips, are left out.", "A reflectance is a flat surface's at normal incidence, and the colour is that of its mirror reflection in daylight. They and ε are means over polarisations. The film is free-standing and has that mean ε, and the sunlight is AM1.5G. The sphere is far smaller than the wavelength, and a value for a range is a mean over photon energy.", "r²SCAN puts the filled d bands of Ag too high, so any transitions from them begin too low, in a true metal by some tenths of an eV.", "The lowest plasmon is taken as the first energy at which ε₁ rises through zero with an ε₂ under 2, or under 5 if that zero is sharp. The strongest peak of energy loss can lie far higher. Over 8 eV ε₁ often grazes zero, so the plasmon can be many eV wide, and another zero could have counted. Its energy hasn't been tested against measurement."], "structure": {"cell": {"a": 8.891, "b": 4.342, "c": 8.602, "beta": 101.87}, "sites": [["Mg", "4i", 0.0169, 0, 0.3312], ["Mg", "4i", 0.34, 0, 0.1108], ["Ag", "2a", 0, 0, 0], ["Ag", "4i", 0.3394, 0, 0.4487], ["Ga", "4i", 0.3154, 0, 0.7681]], "relaxed_in": "r²SCAN", "starting_structure": "a calculated one from the Alexandria database"}, "values": {"unscreened_plasma_energy_of_free_electrons_eV": 6.3, "least_unscreened_plasma_energy_over_polarisations_eV": 5.59, "polarisation_of_plasmon_and_onset": "in the direction in which the crystal conducts best", "lowest_plasmon_eV": 10.55, "interband_onset_eV": null, "reflectance_percent": {"450 nm": 76, "550 nm": 75, "633 nm": 76, "650 nm": 76}, "permittivity_at_633_nm": {"ε1": -21, "ε2": 22}, "interband_ε2": {"0.5 eV": 108, "0.75 eV": 82, "1 eV": 62, "1.25 eV": 41, "1.5 eV": 31, "2 eV": 21, "3 eV": 8.7, "5 eV": 2.3}, "plasmonic_quality_−ε1/ε2_at_633_nm": 0.96, "colour_CIELAB": {"L*": 89, "a*": 1, "b*": -1, "C*": 1}, "sunlight_absorbed_by_an_opaque_piece_percent": 21, "daylight_through_a_10_nm_film_percent": 18, "width_of_hyperbolic_range_eV": 0.0, "absorption_of_a_small_sphere_in_water_um2_per_um3": {"400 to 700 nm": 10, "700 to 1350 nm": 2.4}, "mean_interband_ε2_from_800_to_2500_nm": 63}, "ground_state": {"method": "r²SCAN", "program": "dft", "energy_above_hull_meV_per_atom": 59, "magnetic_order": "none"}, "notes_on_the_results": {"notes": ["The free electrons' plasma energy is 6.30 eV (6.7 at 36° from a, 6.5 along b and 5.6 at 47° from c). The plasmon is given for light polarised in the direction in which the crystal conducts best. With the transitions between bands, the lowest plasmon lies at 10.55 eV, where that polarisation's ε₁ rises through zero and ε₂, with the free electrons' part, is 0.96.", "For light polarised in the direction in which the crystal conducts best, the ε₂ of the transitions between bands is already over 1 at 0.3 eV, the lowest energy that is looked at, so no onset is given. A clear window, in which it stays under 1 just above the plasmon, is looked for only where the plasmon lies under 5 eV.", "At 633 nm, depending on the polarisation, the reflectance runs from 71 to 78%, a contrast of 7 points.", "The absorption of a small sphere of it in water has no strong, clear peak between 0.5 and 5 eV, but rises to 223 μm² per μm³ by 5 eV. The sphere's plasmon needs ε₁ near −3.5 and a small ε₂."]}, "run_times": {"this_property": ["r²SCAN single point with independent-particle optics (9 atoms, 384 k-points, 192-point k-mesh for the optics, 111 bands, k·p interpolation between the k-points): 89 s on 4 vCPUs (AMD EPYC)."]}}